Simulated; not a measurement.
{"formula": "ZnP2", "space_group": "Pna2_1", "property": "Pockels effect", "method": {"name": "r²SCAN perturbation theory for χ⁽²⁾, the Raman tensors, the Born charges and the vibrations at Γ, in a clamped cell at 0 K and at low optical frequency", "program": "The DFT code, with our own scripts for combining those by Veithen, Gonze and Ghosez's formula", "known_error": "In our tests on ten bulk crystals with gaps over 1.5 eV in r²SCAN, a main entry was typically 16% from the measured one and 0.6 to 1.3 times it, but three or four times off against films of AlN and GaN, and other entries were rougher."}, "notes": ["r is in Voigt's notation, with x, y and z along a, b and c. Symmetry gives the entries that aren't listed, and all change sign in the inverted crystal.", "Each largest value is over all polarisations of the light and directions of the field. The field's sense, which isn't given, is the one that makes r positive, and its parts' signs follow that.", "A field E changes the refractive index n by −n³rE/2.", "A direction in square brackets is a lattice vector's.", "The remaining notes are on the crystal's structure and ground state.", "The gap in r²SCAN is typically 20 to 30% too narrow, by our tests."], "values": {"largest_r_pm_per_V": 2.38, "largest_n3r_pm_per_V": 66.1, "largest_n3r_over_the_permittivity_along_the_field_pm_per_V": 6.51, "of_the_largest_r": {"light_polarised": "along [011]", "field": "at θ = 56° from z and φ = 90° from x", "electrons_part_pm_per_V": 2.25, "ions_part_pm_per_V": 0.13, "clamped_permittivity_along_the_field": 10.2, "vibrations_that_give_most": [{"frequency_cm-1": 241, "part_pm_per_V": 0.19, "kinetic_energy": "55% on P and 45% on Zn"}, {"frequency_cm-1": 117, "part_pm_per_V": 0.08, "kinetic_energy": "82% on Zn and 18% on P"}]}, "r_pm_per_V": {"r42": 1.97, "r23": 1.52, "r33": 1.16, "r13": -1.05, "r51": -1.04}, "electrons_parts_pm_per_V": {"r42": 1.69, "r23": 1.73, "r33": 1.31, "r13": -1.06, "r51": -0.97}, "ions_parts_pm_per_V": {"r42": 0.28, "r23": -0.21, "r33": -0.15, "r13": 0.0, "r51": -0.07}, "refractive_indices_for_light_polarised": {"along a": 2.911, "along b": 3.008, "along c": 3.048}}, "measured": ["Measured on ZnP2 (P41212): refractive index 3.28 (single crystal, at 632.8 nm, in the basal plane, 293 K).", "Measured on ZnP2 (P41212): refractive index 3.115 (single crystal, at 632.8 nm, along c, 293 K)."], "structure": {"cell": {"a": 9.228, "b": 5.108, "c": 5.005}, "sites": [["Zn", "4a", 0.1481, 0.0969, 0], ["P", "4a", 0.0034, 0.7414, 0.156], ["P", "4a", 0.132, 0.4306, 0.3354]], "relaxed_in": "r²SCAN", "starting_structure": "a calculated one from the Alexandria database"}, "ground_state": {"method": "r²SCAN", "program": "dft", "energy_above_hull_meV_per_atom": 0, "magnetic_order": "none"}, "notes_on_the_results": {"notes": ["The electrons' response keeps r²SCAN's own gap, which is about 1.8 eV on its k-mesh, though a mesh can miss the band edges. The cell is clamped, as above its acoustic resonances, so the part that a piezoelectric strain adds is left out.", "The product n³r is largest for about the same light and field as r.", "The ratio of n³r to the clamped permittivity along the field is largest for about the same light and field as r."]}, "run_times": {"this_property": ["r²SCAN DFPT Raman tensors and χ⁽²⁾ with their ground state (12 atoms, 75 k-points, 144-point k-mesh for the density and further k-points of its own for the field's response): 75 s on 16 vCPUs (AMD EPYC).", "r²SCAN DFPT Γ-point phonons, permittivity and Born charges with their ground state (12 atoms, 64 k-points, further k-points of its own for the field's response): 78 s on 16 vCPUs (AMD EPYC).", "Together these used 41 vCPU-minutes."]}}